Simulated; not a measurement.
{"formula": "CaV2O6", "space_group": "Pmn2_1", "property": "electric field gradients and quadrupole couplings", "method": {"name": "r²SCAN", "program": "dft", "known_error": "In our tests on 74 crystals, 83 quadrupole couplings of various elements lay typically 10% from the measured ones, and within 25% four times in five, though small ones can be far off."}, "notes": ["The gradients are for atoms at rest. Vzz is the tensor's principal value of largest size. A coupling is the size of eQVzz/h, for the isotope's tabulated quadrupole moment Q (Stone, IAEA, INDC(NDS)-0833, 2021). A site's number counts its element's sites in the structure's order.", "The remaining notes are on the crystal's structure and ground state.", "In our tests on thirteen oxides of pentavalent V, the gap in r²SCAN was from 13% narrower than the measured one to 30% wider, and more often wider."], "caution": "Some of these results are doubtful; see the notes after them.", "structure": {"cell": {"a": 6.465, "b": 6.108, "c": 6.136}, "sites": [["Ca", "2a", 0, 0.1577, 0], ["V", "4b", 0.2493, 0.7, 0.0089], ["O", "2a", 0, 0.2473, 0.6306], ["O", "2a", 0, 0.7733, 0.1224], ["O", "4b", 0.2429, 0.1303, 0.2984], ["O", "4b", 0.242, 0.45, 0.9119]], "relaxed_in": "r²SCAN", "starting_structure": "a calculated one from the Alexandria database"}, "values": {"sites": {"Ca": {"Vzz_1e21_V_per_m2": -3.77, "asymmetry": 0.41, "isotope": "43Ca", "quadrupole_coupling_size_MHz": 3.72, "highest_NQR_line_MHz": 0.783}, "V": {"Vzz_1e21_V_per_m2": 5.73, "asymmetry": 0.04, "Vzz_axis": "at 62° to its shortest bond (to O)", "isotope": "51V", "quadrupole_coupling_size_MHz": 7.21, "highest_NQR_line_MHz": 1.54}, "O1": {"Vzz_1e21_V_per_m2": -5.64, "asymmetry": 0.67, "isotope": "17O", "quadrupole_coupling_size_MHz": 3.49, "highest_NQR_line_MHz": 0.976}, "O2": {"Vzz_1e21_V_per_m2": 4.08, "asymmetry": 0.92, "isotope": "17O", "quadrupole_coupling_size_MHz": 2.53, "highest_NQR_line_MHz": 0.677}, "O3": {"Vzz_1e21_V_per_m2": -2.39, "asymmetry": 0.29, "isotope": "17O", "quadrupole_coupling_size_MHz": 1.48, "highest_NQR_line_MHz": 0.438}, "O4": {"Vzz_1e21_V_per_m2": -1.77, "asymmetry": 0.6, "isotope": "17O", "quadrupole_coupling_size_MHz": 1.09, "highest_NQR_line_MHz": 0.309}}}, "ground_state": {"method": "r²SCAN", "program": "dft", "energy_above_hull_meV_per_atom": 72, "magnetic_order": "none"}, "notes_on_the_results": {"notes": ["Among the atoms of V, Vzz lies along 4 different directions.", "By Löwdin's projections, V's d orbitals hold 3.27 electrons, and dxy + dx²−y² − (dxz + dyz)/2 − dz² is +0.09, with z along the axis of Vzz. These counts move charge from anions to cations, so they compare only between sites with like neighbours, and to about 0.03 electron. A positive imbalance makes Vzz more positive, but uneven p orbitals, which aren't counted, often outweigh it.", "Where the asymmetry is near 1, Vzz's sign and axis say little.", "The remaining notes are on the crystal's structure and ground state.", "The crystal lies 72 meV per atom above another structure of this formula, one from the Materials Project in space group C2/m."]}, "run_times": {"this_property": ["r²SCAN single point with electric field gradients (18 atoms, 150 k-points): 30 s on 4 vCPUs (AMD EPYC).", "r²SCAN single point (18 atoms, 150 k-points): 34 s on 4 vCPUs (AMD EPYC).", "Together these used 4.3 vCPU-minutes."]}}